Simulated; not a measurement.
{"material": "amorphous Si₀.₉Ta₀.₁O₁.₂₅N₀.₅₃ on 4H-SiC", "family": "amorphous insulators on GaN and silicon carbide", "design": {"channel": "4H-SiC", "host": "Si", "guest": "Ta", "share": 0.1, "nitrogen": 0.3}, "what": "one periodic stack of amorphous Si₀.₉Ta₀.₁O₁.₂₅N₀.₅₃ and 4H-SiC(0001), with two interfaces", "formula": "Ta4C120H24N24O58Si156", "method": "Quenched from the melt with the learned potential PET-MAD, and partly relaxed in r²SCAN with the channel's inner planes held. The barriers use this stack's line-up, HSE06 edges for the channel, and dielectric-dependent PBE0 edges for the vibrating glass. The channel is two mirrored halves, whose backs are capped with hydrogen and face each other across a gap.", "check_against_measurements": {"summary": "Barriers for holes were compared with 18 photoemission values from three groups, mostly of simple oxides on GaN. A change of insulator within one group's values was 0.63 eV off, against 1.03 eV for predicting no change, but among the metal oxides alone it was hardly better than predicting no change. Barriers for electrons failed the same check (1.6 eV off, no better than no change), and oxynitrides, the interface's own dipole and the other properties are unchecked.", "properties": {"barrier for holes": {"bar": "missed, with an error in a change of 0.63 eV, where 0.5 was allowed and predicting no change gives 1.03", "least_change_taken_as_resolved": "0.65 eV"}}, "failed": {"barrier for electrons": "an error in a change of 1.63 eV, against a bar of 0.50 and 1.60 for predicting no change"}}, "known_limit": "Against 12 measured cases on GaN and SiC, ten of this method's conduction edges were within about 0.8 eV, as often high as low. MgO's was about 3 eV too low, and that of an oxide of Al and Ti 1.5 eV too high. So a change in the barrier for electrons between insulators was no better than predicting none.", "caveats": ["By our own rule, a cell is partly crystallised if its cations' strongest Bragg peak is over half a perfect crystal's. Glassy ones have 0.15 to 0.4 of it, and some lie between.", "The hybrid's gaps of these glasses can miss those of real films by about 2 eV either way. Silica's is 9.9 eV against a measured 8.9 (Afanas'ev and Stesmans, 2000), and MgO's barriers on GaN are 2.3 eV for holes and 0.1 for electrons, against a measured 1.2 and 2.8 (Supardan and colleagues, 2019)."], "against_photoemission": "This very pair wasn't compared. In the check's SiO₂ on 4H-SiC, the insulator's conduction edge over the channel's valence edge is 0.13 eV above one group's measured value, and the barrier for holes is 0.88 eV above one group's measured value. Nitrogen moves the valence edge, and this design may miss by another amount.", "quench_ps": 13.8, "partly_crystallised": false, "strongest_bragg_peak_of_the_cations": 0.219, "barriers_ev": {"electrons": 1.947, "holes": 1.434}, "r2scan_gap_at_one_k_point_ev": 1.706, "largest_force_left_ev_angstrom": 0.087, "structure_from_learned_potential": {"lattice_angstrom": [[9.228, 5.328, 0.0], [-9.228, 5.328, 0.0], [0.0, 0.0, 45.048]], "sites_fractional": [["Si", 0.9975, 0.5007, 0.6075], ["Si", 0.1576, 0.8363, 0.611], ["Si", 0.9933, 0.0085, 0.6064], ["Si", 0.1639, 0.3393, 0.6067], ["Si", 0.3295, 0.6786, 0.6085], ["Si", 0.3251, 0.1709, 0.6067], ["Si", 0.4958, 0.5089, 0.6119], ["Si", 0.6692, 0.8404, 0.6082], ["Si", 0.4987, 0.0084, 0.608], ["Si", 0.6635, 0.339, 0.6105], ["Si", 0.8349, 0.6696, 0.6103], ["Si", 0.8315, 0.1726, 0.6053], ["C", 0.161, 0.672, 0.5947], ["C", 0.3271, 0.0015, 0.5953], ["C", 0.162, 0.172, 0.5921], ["C", 0.3324, 0.5092, 0.5957], ["C", 0.5007, 0.8399, 0.595], ["C", 0.497, 0.34, 0.5964], ["C", 0.666, 0.669, 0.5964], ["C", 0.8282, 0.0043, 0.5923], ["C", 0.6639, 0.174, 0.5942], ["C", 0.8306, 0.5025, 0.5953], ["C", 0.9961, 0.8385, 0.5953], ["C", 0.9991, 0.3383, 0.5921], ["Si", 0.1655, 0.6677, 0.5527], ["Si", 0.3315, 0.9994, 0.5529], ["Si", 0.1657, 0.1674, 0.5514], ["Si", 0.3337, 0.5019, 0.553], ["Si", 0.5004, 0.8345, 0.5527], ["Si", 0.5, 0.3353, 0.5533], ["Si", 0.6664, 0.6664, 0.5534], ["Si", 0.8324, 0.0004, 0.5514], ["Si", 0.6659, 0.1683, 0.5523], ["Si", 0.8326, 0.5002, 0.5529], ["Si", 0.9996, 0.8338, 0.5529], ["Si", 0.0002, 0.3342, 0.5513], ["C", 0.1667, 0.5, 0.5386], ["C", 0.3333, 0.8333, 0.5386], ["C", 0.1667, 1.0, 0.5386], ["C", 0.3333, 0.3333, 0.5386], ["C", 0.5, 0.6667, 0.5386], ["C", 0.5, 0.1667, 0.5386], ["C", 0.6667, 0.5, 0.5386], ["C", 0.8333, 0.8333, 0.5386], ["C", 0.6667, 1.0, 0.5386], ["C", 0.8333, 0.3333, 0.5386], ["C", 0.0, 0.6667, 0.5386], ["C", 0.0, 0.1667, 0.5386], ["Si", 0.1667, 0.5, 0.4965], ["Si", 0.3333, 0.8333, 0.4965], ["Si", 0.1667, 1.0, 0.4965], ["Si", 0.3333, 0.3333, 0.4965], ["Si", 0.5, 0.6667, 0.4965], ["Si", 0.5, 0.1667, 0.4965], ["Si", 0.6667, 0.5, 0.4965], ["Si", 0.8333, 0.8333, 0.4965], ["Si", 0.6667, 1.0, 0.4965], ["Si", 0.8333, 0.3333, 0.4965], ["Si", 0.0, 0.6667, 0.4965], ["Si", 0.0, 0.1667, 0.4965], ["C", 0.1667, 0.6667, 0.4825], ["C", 0.3333, 0.0, 0.4825], ["C", 0.1667, 0.1667, 0.4825], ["C", 0.3333, 0.5, 0.4825], ["C", 0.5, 0.8333, 0.4825], ["C", 0.5, 0.3333, 0.4825], ["C", 0.6667, 0.6667, 0.4825], ["C", 0.8333, 0.0, 0.4825], ["C", 0.6667, 0.1667, 0.4825], ["C", 0.8333, 0.5, 0.4825], ["C", 0.0, 0.8333, 0.4825], ["C", 0.0, 0.3333, 0.4825], ["Si", 0.1667, 0.6667, 0.4406], ["Si", 0.3333, 0.0, 0.4406], ["Si", 0.1667, 0.1667, 0.4406], ["Si", 0.3333, 0.5, 0.4406], ["Si", 0.5, 0.8333, 0.4406], ["Si", 0.5, 0.3333, 0.4406], ["Si", 0.6667, 0.6667, 0.4406], ["Si", 0.8333, 0.0, 0.4406], ["Si", 0.6667, 0.1667, 0.4406], ["Si", 0.8333, 0.5, 0.4406], ["Si", 0.0, 0.8333, 0.4406], ["Si", 0.0, 0.3333, 0.4406], ["C", 1.0, 0.5, 0.4268], ["C", 0.1667, 0.8333, 0.4268], ["C", 0.0, 0.0, 0.4268], ["C", 0.1667, 0.3333, 0.4268], ["C", 0.3333, 0.6667, 0.4268], ["C", 0.3333, 0.1667, 0.4268], ["C", 0.5, 0.5, 0.4268], ["C", 0.6667, 0.8333, 0.4268], ["C", 0.5, 1.0, 0.4268], ["C", 0.6667, 0.3333, 0.4268], ["C", 0.8333, 0.6667, 0.4268], ["C", 0.8333, 0.1667, 0.4268], ["Si", 1.0, 0.5, 0.3848], ["Si", 0.1667, 0.8333, 0.3848], ["Si", 0.0, 0.0, 0.3848], ["Si", 0.1667, 0.3333, 0.3848], ["Si", 0.3333, 0.6667, 0.3848], ["Si", 0.3333, 0.1667, 0.3848], ["Si", 0.5, 0.5, 0.3848], ["Si", 0.6667, 0.8333, 0.3848], ["Si", 0.5, 1.0, 0.3848], ["Si", 0.6667, 0.3333, 0.3848], ["Si", 0.8333, 0.6667, 0.3848], ["Si", 0.8333, 0.1667, 0.3848], ["C", 0.1667, 0.6667, 0.3708], ["C", 0.3333, 0.0, 0.3708], ["C", 0.1667, 0.1667, 0.3708], ["C", 0.3333, 0.5, 0.3708], ["C", 0.5, 0.8333, 0.3708], ["C", 0.5, 0.3333, 0.3708], ["C", 0.6667, 0.6667, 0.3708], ["C", 0.8333, 0.0, 0.3708], ["C", 0.6667, 0.1667, 0.3708], ["C", 0.8333, 0.5, 0.3708], ["C", 0.0, 0.8333, 0.3708], ["C", 0.0, 0.3333, 0.3708], ["H", 0.1667, 0.6667, 0.347], ["H", 0.3333, 0.0, 0.347], ["H", 0.1667, 0.1667, 0.347], ["H", 0.3333, 0.5, 0.347], ["H", 0.5, 0.8333, 0.347], ["H", 0.5, 0.3333, 0.347], ["H", 0.6667, 0.6667, 0.347], ["H", 0.8333, 0.0, 0.347], ["H", 0.6667, 0.1667, 0.347], ["H", 0.8333, 0.5, 0.347], ["H", 0.0, 0.8333, 0.347], ["H", 0.0, 0.3333, 0.347], ["Si", 0.0005, 0.5012, 0.9996], ["Si", 0.1718, 0.8282, 0.999], ["Si", 0.0073, 0.0022, 0.0003], ["Si", 0.1737, 0.3318, 0.9995], ["Si", 0.3321, 0.6625, 0.001], ["Si", 0.3382, 0.1654, 0.0014], ["Si", 0.5136, 0.5061, 0.9976], ["Si", 0.6701, 0.8337, 0.0018], ["Si", 0.5074, 0.9985, 0.9997], ["Si", 0.677, 0.3332, 0.0017], ["Si", 0.839, 0.6705, 0.0016], ["Si", 0.8374, 0.1649, 0.0008], ["C", 0.1669, 0.6634, 0.0151], ["C", 0.3389, 0.9977, 0.0127], ["C", 0.1717, 0.1671, 0.0152], ["C", 0.3411, 0.4986, 0.0124], ["C", 0.501, 0.8308, 0.0142], ["C", 0.5069, 0.3352, 0.0124], ["C", 0.6713, 0.6687, 0.0146], ["C", 0.8392, 0.9999, 0.0144], ["C", 0.6707, 0.164, 0.015], ["C", 0.8378, 0.5028, 0.0151], ["C", 0.0079, 0.8359, 0.0133], ["C", 0.0048, 0.3339, 0.0123], ["Si", 0.1661, 0.666, 0.0562], ["Si", 0.3342, 0.9991, 0.0556], ["Si", 0.1672, 0.1668, 0.0564], ["Si", 0.3351, 0.4995, 0.0553], ["Si", 0.4997, 0.833, 0.0561], ["Si", 0.5011, 0.3343, 0.0555], ["Si", 0.6667, 0.6666, 0.0563], ["Si", 0.8346, 0.0001, 0.0563], ["Si", 0.6671, 0.1658, 0.0564], ["Si", 0.8345, 0.5008, 0.0565], ["Si", 0.0018, 0.834, 0.0558], ["Si", 0.001, 0.3337, 0.0554], ["C", 0.1667, 0.5, 0.0697], ["C", 0.3333, 0.8333, 0.0697], ["C", 0.1667, 1.0, 0.0697], ["C", 0.3333, 0.3333, 0.0697], ["C", 0.5, 0.6667, 0.0697], ["C", 0.5, 0.1667, 0.0697], ["C", 0.6667, 0.5, 0.0697], ["C", 0.8333, 0.8333, 0.0697], ["C", 0.6667, 1.0, 0.0697], ["C", 0.8333, 0.3333, 0.0697], ["C", 0.0, 0.6667, 0.0697], ["C", 0.0, 0.1667, 0.0697], ["Si", 0.1667, 0.5, 0.1118], ["Si", 0.3333, 0.8333, 0.1118], ["Si", 0.1667, 1.0, 0.1118], ["Si", 0.3333, 0.3333, 0.1118], ["Si", 0.5, 0.6667, 0.1118], ["Si", 0.5, 0.1667, 0.1118], ["Si", 0.6667, 0.5, 0.1118], ["Si", 0.8333, 0.8333, 0.1118], ["Si", 0.6667, 1.0, 0.1118], ["Si", 0.8333, 0.3333, 0.1118], ["Si", 0.0, 0.6667, 0.1118], ["Si", 0.0, 0.1667, 0.1118], ["C", 0.1667, 0.6667, 0.1258], ["C", 0.3333, 0.0, 0.1258], ["C", 0.1667, 0.1667, 0.1258], ["C", 0.3333, 0.5, 0.1258], ["C", 0.5, 0.8333, 0.1258], ["C", 0.5, 0.3333, 0.1258], ["C", 0.6667, 0.6667, 0.1258], ["C", 0.8333, 0.0, 0.1258], ["C", 0.6667, 0.1667, 0.1258], ["C", 0.8333, 0.5, 0.1258], ["C", 0.0, 0.8333, 0.1258], ["C", 0.0, 0.3333, 0.1258], ["Si", 0.1667, 0.6667, 0.1677], ["Si", 0.3333, 0.0, 0.1677], ["Si", 0.1667, 0.1667, 0.1677], ["Si", 0.3333, 0.5, 0.1677], ["Si", 0.5, 0.8333, 0.1677], ["Si", 0.5, 0.3333, 0.1677], ["Si", 0.6667, 0.6667, 0.1677], ["Si", 0.8333, 0.0, 0.1677], ["Si", 0.6667, 0.1667, 0.1677], ["Si", 0.8333, 0.5, 0.1677], ["Si", 0.0, 0.8333, 0.1677], ["Si", 0.0, 0.3333, 0.1677], ["C", 1.0, 0.5, 0.1815], ["C", 0.1667, 0.8333, 0.1815], ["C", 0.0, 0.0, 0.1815], ["C", 0.1667, 0.3333, 0.1815], ["C", 0.3333, 0.6667, 0.1815], ["C", 0.3333, 0.1667, 0.1815], ["C", 0.5, 0.5, 0.1815], ["C", 0.6667, 0.8333, 0.1815], ["C", 0.5, 1.0, 0.1815], ["C", 0.6667, 0.3333, 0.1815], ["C", 0.8333, 0.6667, 0.1815], ["C", 0.8333, 0.1667, 0.1815], ["Si", 1.0, 0.5, 0.2236], ["Si", 0.1667, 0.8333, 0.2236], ["Si", 0.0, 0.0, 0.2236], ["Si", 0.1667, 0.3333, 0.2236], ["Si", 0.3333, 0.6667, 0.2236], ["Si", 0.3333, 0.1667, 0.2236], ["Si", 0.5, 0.5, 0.2236], ["Si", 0.6667, 0.8333, 0.2236], ["Si", 0.5, 1.0, 0.2236], ["Si", 0.6667, 0.3333, 0.2236], ["Si", 0.8333, 0.6667, 0.2236], ["Si", 0.8333, 0.1667, 0.2236], ["C", 0.1667, 0.6667, 0.2376], ["C", 0.3333, 0.0, 0.2376], ["C", 0.1667, 0.1667, 0.2376], ["C", 0.3333, 0.5, 0.2376], ["C", 0.5, 0.8333, 0.2376], ["C", 0.5, 0.3333, 0.2376], ["C", 0.6667, 0.6667, 0.2376], ["C", 0.8333, 0.0, 0.2376], ["C", 0.6667, 0.1667, 0.2376], ["C", 0.8333, 0.5, 0.2376], ["C", 0.0, 0.8333, 0.2376], ["C", 0.0, 0.3333, 0.2376], ["H", 0.1667, 0.6667, 0.2613], ["H", 0.3333, 0.0, 0.2613], ["H", 0.1667, 0.1667, 0.2613], ["H", 0.3333, 0.5, 0.2613], ["H", 0.5, 0.8333, 0.2613], ["H", 0.5, 0.3333, 0.2613], ["H", 0.6667, 0.6667, 0.2613], ["H", 0.8333, 0.0, 0.2613], ["H", 0.6667, 0.1667, 0.2613], ["H", 0.8333, 0.5, 0.2613], ["H", 0.0, 0.8333, 0.2613], ["H", 0.0, 0.3333, 0.2613], ["Si", 0.4766, 0.5497, 0.6842], ["N", 0.0864, 0.8802, 0.7621], ["O", 0.177, 0.8043, 0.963], ["O", 0.487, 0.3438, 0.8123], ["Si", 0.4955, 0.0529, 0.6791], ["O", 0.82, 0.8623, 0.7974], ["O", 0.8942, 0.8536, 0.6844], ["O", 0.821, 0.1414, 0.9641], ["O", 0.6717, 0.8506, 0.9653], ["O", 0.5628, 0.6853, 0.8207], ["O", 0.145, 0.4734, 0.7346], ["Si", 0.9796, 0.7716, 0.6717], ["N", 0.8074, 0.7025, 0.7408], ["N", 0.1963, 0.6457, 0.9125], ["Si", 0.8447, 0.1851, 0.9058], ["N", 0.7839, 0.0876, 0.7918], ["Si", 0.9755, 0.7271, 0.7404], ["N", 0.1464, 0.3253, 0.6453], ["Si", 0.9925, 0.3275, 0.6563], ["N", 0.0002, 0.2126, 0.8932], ["O", 0.4996, 0.0265, 0.6434], ["O", 0.047, 0.887, 0.8255], ["O", 0.726, 0.5754, 0.8006], ["Si", 0.2586, 0.6167, 0.7166], ["O", 0.4707, 0.8349, 0.7916], ["Si", 0.1798, 0.1636, 0.9508], ["O", 0.664, 0.351, 0.6468], ["O", 0.964, 0.2903, 0.6908], ["O", 0.2567, 0.2113, 0.8492], ["O", 0.711, 0.3352, 0.9667], ["Si", 0.3325, 0.2209, 0.705], ["O", 0.1697, 0.1544, 0.6911], ["Si", 0.4989, 0.8579, 0.7562], ["O", 0.5779, 0.4389, 0.7525], ["Ta", 0.5898, 0.2146, 0.8321], ["Si", 0.6339, 0.3098, 0.6824], ["O", 0.1791, 0.308, 0.9629], ["O", 0.9993, 0.4748, 0.6437], ["N", 0.6037, 0.3218, 0.8653], ["Si", 0.3784, 0.8437, 0.8184], ["N", 0.0244, 0.6911, 0.8677], ["N", 0.6278, 0.6561, 0.7032], ["N", 0.8411, 0.261, 0.7411], ["Si", 0.8355, 0.4287, 0.9418], ["O", 0.0312, 0.3884, 0.7852], ["O", 0.3262, 0.7117, 0.6437], ["Si", 0.3558, 0.3568, 0.8297], ["N", 0.7414, 0.4973, 0.9215], ["O", 0.8787, 0.9674, 0.7423], ["N", 0.671, 0.1731, 0.6895], ["Si", 0.1498, 0.1712, 0.6563], ["O", 0.8347, 0.6788, 0.9656], ["Si", 0.8331, 0.9473, 0.6667], ["O", 0.3029, 0.6474, 0.9655], ["O", 0.2628, 0.379, 0.8041], ["Si", 0.9674, 0.7942, 0.855], ["O", 0.5516, 0.5311, 0.9611], ["Si", 0.7236, 0.7137, 0.8148], ["Ta", 0.2176, 0.7535, 0.8794], ["Si", 0.8096, 0.1659, 0.7061], ["O", 0.5065, 0.2236, 0.9185], ["O", 0.7903, 0.7306, 0.8493], ["O", 0.8564, 0.6679, 0.6466], ["O", 0.6147, 0.8123, 0.747], ["Si", 0.0907, 0.2838, 0.7974], ["O", 0.3453, 0.7506, 0.7399], ["Si", 0.3485, 0.0998, 0.9096], ["O", 0.9745, 0.5741, 0.7518], ["O", 0.49, 0.526, 0.6483], ["N", 0.3472, 0.7263, 0.8466], ["N", 0.9888, 0.0311, 0.644], ["Si", 0.7041, 0.6103, 0.9412], ["O", 0.7782, 0.9832, 0.8515], ["Si", 0.9944, 0.4287, 0.7519], ["O", 0.3776, 0.8925, 0.6893], ["Ta", 0.7439, 0.8625, 0.8866], ["O", 0.0061, 0.2142, 0.83], ["O", 0.2201, 0.8004, 0.8058], ["N", 0.9986, 0.5136, 0.9605], ["O", 0.163, 0.6396, 0.6917], ["O", 0.3183, 0.1567, 0.965], ["Si", 0.173, 0.0739, 0.7637], ["O", 0.2902, 0.1704, 0.7392], ["Si", 0.7128, 0.1723, 0.7686], ["O", 0.0303, 0.0247, 0.9635], ["Si", 0.8774, 0.0046, 0.7761], ["N", 0.7982, 0.308, 0.912], ["O", 0.3942, 0.4821, 0.8542], ["O", 0.2914, 0.1736, 0.6418], ["Si", 0.1703, 0.6553, 0.9479], ["N", 0.77, 0.9896, 0.6975], ["Si", 0.6204, 0.4168, 0.7855], ["O", 0.7582, 0.2075, 0.8438], ["O", 0.9722, 0.9278, 0.8786], ["Si", 0.2515, 0.7673, 0.6682], ["Si", 0.1503, 0.8975, 0.7979], ["O", 0.4147, 0.3939, 0.7009], ["O", 0.4565, 0.0131, 0.8308], ["Si", 0.6787, 0.9936, 0.9507], ["Si", 0.6737, 0.5528, 0.7248], ["O", 0.7113, 0.4515, 0.703], ["O", 0.7344, 0.7412, 0.9181], ["N", 0.4513, 0.1827, 0.6885], ["N", 0.7233, 0.0068, 0.9133], ["N", 0.6695, 0.2857, 0.7898], ["Ta", 0.1078, 0.1348, 0.8785], ["N", 0.3043, 0.9536, 0.8923], ["O", 0.6958, 0.8568, 0.6441], ["N", 0.2197, 0.1532, 0.9141], ["O", 0.3628, 0.5966, 0.6941], ["N", 0.1402, 0.8207, 0.6506], ["Si", 0.4553, 0.6541, 0.849], ["Si", 0.6557, 0.3406, 0.9006], ["O", 0.0238, 0.7476, 0.705], ["O", 0.2643, 0.0716, 0.7935], ["O", 0.5547, 0.7328, 0.8783], ["O", 0.5703, 0.0357, 0.7522], ["Si", 0.7451, 0.8262, 0.7235], ["Si", 0.8274, 0.1184, 0.8287], ["O", 0.8471, 0.1895, 0.6412], ["O", 0.5359, 0.9983, 0.963], ["N", 0.0599, 0.1344, 0.7778]]}, "structure_after_r2scan": {"lattice_angstrom": [[9.228, 5.328, 0.0], [-9.228, 5.328, 0.0], [0.0, 0.0, 45.048]], "sites_fractional": [["Si", 0.997, 0.4974, 0.6074], ["Si", 0.1581, 0.8325, 0.6109], ["Si", 0.9929, 0.0044, 0.6065], ["Si", 0.1635, 0.336, 0.6067], ["Si", 0.3292, 0.6748, 0.6084], ["Si", 0.3248, 0.1678, 0.6067], ["Si", 0.4955, 0.5053, 0.6116], ["Si", 0.6688, 0.837, 0.6082], ["Si", 0.498, 0.0047, 0.608], ["Si", 0.6626, 0.3357, 0.6104], ["Si", 0.8344, 0.6665, 0.6101], ["Si", 0.8306, 0.1695, 0.6052], ["C", 0.161, 0.6687, 0.5946], ["C", 0.3273, 0.9993, 0.5954], ["C", 0.1617, 0.1689, 0.5922], ["C", 0.332, 0.5061, 0.5957], ["C", 0.5003, 0.8369, 0.595], ["C", 0.4963, 0.3371, 0.5963], ["C", 0.6655, 0.6662, 0.5963], ["C", 0.8281, 0.0017, 0.5925], ["C", 0.6632, 0.1709, 0.5943], ["C", 0.8302, 0.4996, 0.5954], ["C", 0.9963, 0.8357, 0.5953], ["C", 0.9986, 0.3353, 0.5921], ["Si", 0.1654, 0.6672, 0.5527], ["Si", 0.3314, 0.999, 0.5529], ["Si", 0.1655, 0.1669, 0.5515], ["Si", 0.3335, 0.5013, 0.5531], ["Si", 0.5005, 0.834, 0.5528], ["Si", 0.4999, 0.3347, 0.5534], ["Si", 0.6664, 0.6659, 0.5534], ["Si", 0.8324, 0.0, 0.5516], ["Si", 0.6659, 0.1678, 0.5524], ["Si", 0.8325, 0.4997, 0.553], ["Si", 0.9997, 0.8334, 0.553], ["Si", 0.0002, 0.3338, 0.5514], ["C", 0.1667, 0.5, 0.5386], ["C", 0.3333, 0.8333, 0.5386], ["C", 0.1667, 1.0, 0.5386], ["C", 0.3333, 0.3333, 0.5386], ["C", 0.5, 0.6667, 0.5386], ["C", 0.5, 0.1667, 0.5386], ["C", 0.6667, 0.5, 0.5386], ["C", 0.8333, 0.8333, 0.5386], ["C", 0.6667, 1.0, 0.5386], ["C", 0.8333, 0.3333, 0.5386], ["C", 0.0, 0.6667, 0.5386], ["C", 0.0, 0.1667, 0.5386], ["Si", 0.1667, 0.5, 0.4965], ["Si", 0.3333, 0.8333, 0.4965], ["Si", 0.1667, 1.0, 0.4965], ["Si", 0.3333, 0.3333, 0.4965], ["Si", 0.5, 0.6667, 0.4965], ["Si", 0.5, 0.1667, 0.4965], ["Si", 0.6667, 0.5, 0.4965], ["Si", 0.8333, 0.8333, 0.4965], ["Si", 0.6667, 1.0, 0.4965], ["Si", 0.8333, 0.3333, 0.4965], ["Si", 0.0, 0.6667, 0.4965], ["Si", 0.0, 0.1667, 0.4965], ["C", 0.1667, 0.6667, 0.4825], ["C", 0.3333, 0.0, 0.4825], ["C", 0.1667, 0.1667, 0.4825], ["C", 0.3333, 0.5, 0.4825], ["C", 0.5, 0.8333, 0.4825], ["C", 0.5, 0.3333, 0.4825], ["C", 0.6667, 0.6667, 0.4825], ["C", 0.8333, 0.0, 0.4825], ["C", 0.6667, 0.1667, 0.4825], ["C", 0.8333, 0.5, 0.4825], ["C", 0.0, 0.8333, 0.4825], ["C", 0.0, 0.3333, 0.4825], ["Si", 0.1667, 0.6667, 0.4406], ["Si", 0.3333, 0.0, 0.4406], ["Si", 0.1667, 0.1667, 0.4406], ["Si", 0.3333, 0.5, 0.4406], ["Si", 0.5, 0.8333, 0.4406], ["Si", 0.5, 0.3333, 0.4406], ["Si", 0.6667, 0.6667, 0.4406], ["Si", 0.8333, 0.0, 0.4406], ["Si", 0.6667, 0.1667, 0.4406], ["Si", 0.8333, 0.5, 0.4406], ["Si", 0.0, 0.8333, 0.4406], ["Si", 0.0, 0.3333, 0.4406], ["C", 1.0, 0.5, 0.4268], ["C", 0.1667, 0.8333, 0.4268], ["C", 0.0, 0.0, 0.4268], ["C", 0.1667, 0.3333, 0.4268], ["C", 0.3333, 0.6667, 0.4268], ["C", 0.3333, 0.1667, 0.4268], ["C", 0.5, 0.5, 0.4268], ["C", 0.6667, 0.8333, 0.4268], ["C", 0.5, 1.0, 0.4268], ["C", 0.6667, 0.3333, 0.4268], ["C", 0.8333, 0.6667, 0.4268], ["C", 0.8333, 0.1667, 0.4268], ["Si", 1.0, 0.5, 0.3848], ["Si", 0.1667, 0.8333, 0.3848], ["Si", 0.0, 0.0, 0.3848], ["Si", 0.1667, 0.3333, 0.3848], ["Si", 0.3333, 0.6667, 0.3848], ["Si", 0.3333, 0.1667, 0.3848], ["Si", 0.5, 0.5, 0.3848], ["Si", 0.6667, 0.8333, 0.3848], ["Si", 0.5, 1.0, 0.3848], ["Si", 0.6667, 0.3333, 0.3848], ["Si", 0.8333, 0.6667, 0.3848], ["Si", 0.8333, 0.1667, 0.3848], ["C", 0.1667, 0.6667, 0.3708], ["C", 0.3333, 0.0, 0.3708], ["C", 0.1667, 0.1667, 0.3708], ["C", 0.3333, 0.5, 0.3708], ["C", 0.5, 0.8333, 0.3708], ["C", 0.5, 0.3333, 0.3708], ["C", 0.6667, 0.6667, 0.3708], ["C", 0.8333, 0.0, 0.3708], ["C", 0.6667, 0.1667, 0.3708], ["C", 0.8333, 0.5, 0.3708], ["C", 0.0, 0.8333, 0.3708], ["C", 0.0, 0.3333, 0.3708], ["H", 0.1667, 0.6667, 0.347], ["H", 0.3333, 0.0, 0.347], ["H", 0.1667, 0.1667, 0.347], ["H", 0.3333, 0.5, 0.347], ["H", 0.5, 0.8333, 0.347], ["H", 0.5, 0.3333, 0.347], ["H", 0.6667, 0.6667, 0.347], ["H", 0.8333, 0.0, 0.347], ["H", 0.6667, 0.1667, 0.347], ["H", 0.8333, 0.5, 0.347], ["H", 0.0, 0.8333, 0.347], ["H", 0.0, 0.3333, 0.347], ["Si", 0.9987, 0.4995, 0.9992], ["Si", 0.1702, 0.8273, 0.999], ["Si", 0.0054, 0.0006, 0.0003], ["Si", 0.1718, 0.3302, 0.9991], ["Si", 0.3308, 0.6616, 0.0007], ["Si", 0.3364, 0.1643, 0.0012], ["Si", 0.5121, 0.5042, 0.9976], ["Si", 0.6683, 0.8323, 0.0016], ["Si", 0.5058, 0.9973, 0.9996], ["Si", 0.6757, 0.3317, 0.0015], ["Si", 0.8372, 0.6684, 0.0015], ["Si", 0.8349, 0.1625, 0.0005], ["C", 0.1656, 0.6622, 0.0149], ["C", 0.3375, 0.997, 0.0126], ["C", 0.1703, 0.1661, 0.0151], ["C", 0.3396, 0.4975, 0.0122], ["C", 0.4994, 0.8294, 0.0142], ["C", 0.5056, 0.3335, 0.0123], ["C", 0.6701, 0.6676, 0.0145], ["C", 0.8377, 0.9984, 0.0144], ["C", 0.6692, 0.1629, 0.0149], ["C", 0.8364, 0.5013, 0.015], ["C", 0.0061, 0.8342, 0.0132], ["C", 0.003, 0.3322, 0.012], ["Si", 0.1657, 0.6657, 0.0561], ["Si", 0.3341, 0.9989, 0.0554], ["Si", 0.1669, 0.1666, 0.0563], ["Si", 0.3349, 0.4993, 0.0552], ["Si", 0.4994, 0.8326, 0.056], ["Si", 0.5009, 0.3339, 0.0553], ["Si", 0.6666, 0.6666, 0.0561], ["Si", 0.8344, 0.9998, 0.0561], ["Si", 0.6668, 0.1656, 0.0562], ["Si", 0.8344, 0.5006, 0.0563], ["Si", 0.0015, 0.8337, 0.0556], ["Si", 0.0006, 0.3333, 0.0552], ["C", 0.1667, 0.5, 0.0697], ["C", 0.3333, 0.8333, 0.0697], ["C", 0.1667, 1.0, 0.0697], ["C", 0.3333, 0.3333, 0.0697], ["C", 0.5, 0.6667, 0.0697], ["C", 0.5, 0.1667, 0.0697], ["C", 0.6667, 0.5, 0.0697], ["C", 0.8333, 0.8333, 0.0697], ["C", 0.6667, 1.0, 0.0697], ["C", 0.8333, 0.3333, 0.0697], ["C", 0.0, 0.6667, 0.0697], ["C", 0.0, 0.1667, 0.0697], ["Si", 0.1667, 0.5, 0.1118], ["Si", 0.3333, 0.8333, 0.1118], ["Si", 0.1667, 1.0, 0.1118], ["Si", 0.3333, 0.3333, 0.1118], ["Si", 0.5, 0.6667, 0.1118], ["Si", 0.5, 0.1667, 0.1118], ["Si", 0.6667, 0.5, 0.1118], ["Si", 0.8333, 0.8333, 0.1118], ["Si", 0.6667, 1.0, 0.1118], ["Si", 0.8333, 0.3333, 0.1118], ["Si", 0.0, 0.6667, 0.1118], ["Si", 0.0, 0.1667, 0.1118], ["C", 0.1667, 0.6667, 0.1258], ["C", 0.3333, 0.0, 0.1258], ["C", 0.1667, 0.1667, 0.1258], ["C", 0.3333, 0.5, 0.1258], ["C", 0.5, 0.8333, 0.1258], ["C", 0.5, 0.3333, 0.1258], ["C", 0.6667, 0.6667, 0.1258], ["C", 0.8333, 0.0, 0.1258], ["C", 0.6667, 0.1667, 0.1258], ["C", 0.8333, 0.5, 0.1258], ["C", 0.0, 0.8333, 0.1258], ["C", 0.0, 0.3333, 0.1258], ["Si", 0.1667, 0.6667, 0.1677], ["Si", 0.3333, 0.0, 0.1677], ["Si", 0.1667, 0.1667, 0.1677], ["Si", 0.3333, 0.5, 0.1677], ["Si", 0.5, 0.8333, 0.1677], ["Si", 0.5, 0.3333, 0.1677], ["Si", 0.6667, 0.6667, 0.1677], ["Si", 0.8333, 0.0, 0.1677], ["Si", 0.6667, 0.1667, 0.1677], ["Si", 0.8333, 0.5, 0.1677], ["Si", 0.0, 0.8333, 0.1677], ["Si", 0.0, 0.3333, 0.1677], ["C", 1.0, 0.5, 0.1815], ["C", 0.1667, 0.8333, 0.1815], ["C", 0.0, 0.0, 0.1815], ["C", 0.1667, 0.3333, 0.1815], ["C", 0.3333, 0.6667, 0.1815], ["C", 0.3333, 0.1667, 0.1815], ["C", 0.5, 0.5, 0.1815], ["C", 0.6667, 0.8333, 0.1815], ["C", 0.5, 1.0, 0.1815], ["C", 0.6667, 0.3333, 0.1815], ["C", 0.8333, 0.6667, 0.1815], ["C", 0.8333, 0.1667, 0.1815], ["Si", 1.0, 0.5, 0.2236], ["Si", 0.1667, 0.8333, 0.2236], ["Si", 0.0, 0.0, 0.2236], ["Si", 0.1667, 0.3333, 0.2236], ["Si", 0.3333, 0.6667, 0.2236], ["Si", 0.3333, 0.1667, 0.2236], ["Si", 0.5, 0.5, 0.2236], ["Si", 0.6667, 0.8333, 0.2236], ["Si", 0.5, 1.0, 0.2236], ["Si", 0.6667, 0.3333, 0.2236], ["Si", 0.8333, 0.6667, 0.2236], ["Si", 0.8333, 0.1667, 0.2236], ["C", 0.1667, 0.6667, 0.2376], ["C", 0.3333, 0.0, 0.2376], ["C", 0.1667, 0.1667, 0.2376], ["C", 0.3333, 0.5, 0.2376], ["C", 0.5, 0.8333, 0.2376], ["C", 0.5, 0.3333, 0.2376], ["C", 0.6667, 0.6667, 0.2376], ["C", 0.8333, 0.0, 0.2376], ["C", 0.6667, 0.1667, 0.2376], ["C", 0.8333, 0.5, 0.2376], ["C", 0.0, 0.8333, 0.2376], ["C", 0.0, 0.3333, 0.2376], ["H", 0.1667, 0.6667, 0.2613], ["H", 0.3333, 0.0, 0.2613], ["H", 0.1667, 0.1667, 0.2613], ["H", 0.3333, 0.5, 0.2613], ["H", 0.5, 0.8333, 0.2613], ["H", 0.5, 0.3333, 0.2613], ["H", 0.6667, 0.6667, 0.2613], ["H", 0.8333, 0.0, 0.2613], ["H", 0.6667, 0.1667, 0.2613], ["H", 0.8333, 0.5, 0.2613], ["H", 0.0, 0.8333, 0.2613], ["H", 0.0, 0.3333, 0.2613], ["Si", 0.4767, 0.5403, 0.684], ["N", 0.0863, 0.867, 0.7621], ["O", 0.1747, 0.8037, 0.963], ["O", 0.4847, 0.3331, 0.812], ["Si", 0.4931, 0.0428, 0.679], ["O", 0.8162, 0.8481, 0.7972], ["O", 0.8924, 0.8449, 0.685], ["O", 0.8165, 0.1365, 0.9638], ["O", 0.668, 0.8479, 0.9652], ["O", 0.559, 0.6682, 0.8206], ["O", 0.1436, 0.4603, 0.7348], ["Si", 0.9793, 0.7647, 0.6716], ["N", 0.8062, 0.6893, 0.7405], ["N", 0.2007, 0.6516, 0.9125], ["Si", 0.8374, 0.1769, 0.9046], ["N", 0.7826, 0.0754, 0.7915], ["Si", 0.974, 0.7139, 0.7402], ["N", 0.1444, 0.3194, 0.6454], ["Si", 0.9918, 0.3236, 0.6563], ["N", 0.9928, 0.2009, 0.8925], ["O", 0.4968, 0.0166, 0.6435], ["O", 0.0447, 0.8773, 0.8254], ["O", 0.7254, 0.562, 0.8008], ["Si", 0.2564, 0.6036, 0.7167], ["O", 0.4675, 0.8191, 0.7913], ["Si", 0.1759, 0.1608, 0.9505], ["O", 0.6617, 0.3448, 0.6468], ["O", 0.9611, 0.286, 0.6907], ["O", 0.2563, 0.199, 0.8493], ["O", 0.711, 0.3326, 0.9667], ["Si", 0.3315, 0.212, 0.705], ["O", 0.1693, 0.1503, 0.6913], ["Si", 0.4982, 0.844, 0.7559], ["O", 0.5754, 0.4275, 0.7526], ["Ta", 0.5892, 0.2033, 0.832], ["Si", 0.6305, 0.2994, 0.6821], ["O", 0.1761, 0.3057, 0.9626], ["O", 0.9988, 0.4708, 0.6436], ["N", 0.6047, 0.3164, 0.8645], ["Si", 0.3775, 0.8312, 0.8182], ["N", 0.0252, 0.6853, 0.8682], ["N", 0.6284, 0.6462, 0.7029], ["N", 0.8387, 0.249, 0.741], ["Si", 0.8331, 0.4243, 0.9412], ["O", 0.0276, 0.3739, 0.7854], ["O", 0.3242, 0.7028, 0.6439], ["Si", 0.3537, 0.3443, 0.8295], ["N", 0.7372, 0.4913, 0.9213], ["O", 0.8792, 0.9531, 0.7421], ["N", 0.6682, 0.1634, 0.6893], ["Si", 0.149, 0.1667, 0.6565], ["O", 0.8328, 0.6736, 0.9655], ["Si", 0.833, 0.9398, 0.6668], ["O", 0.3007, 0.6468, 0.9653], ["O", 0.2596, 0.3659, 0.8041], ["Si", 0.9658, 0.7862, 0.855], ["O", 0.5501, 0.5278, 0.9612], ["Si", 0.7214, 0.6999, 0.8147], ["Ta", 0.2192, 0.7525, 0.8788], ["Si", 0.8076, 0.1574, 0.7056], ["O", 0.5013, 0.2205, 0.9178], ["O", 0.7885, 0.7191, 0.8493], ["O", 0.8569, 0.6645, 0.6463], ["O", 0.6151, 0.8002, 0.7467], ["Si", 0.0878, 0.2696, 0.7973], ["O", 0.3441, 0.7373, 0.7399], ["Si", 0.3435, 0.0971, 0.9087], ["O", 0.9731, 0.5611, 0.7518], ["O", 0.4884, 0.5181, 0.6481], ["N", 0.3465, 0.7155, 0.8468], ["N", 0.989, 0.0246, 0.6445], ["Si", 0.7021, 0.6048, 0.9412], ["O", 0.7704, 0.9692, 0.8511], ["Si", 0.9922, 0.4153, 0.7518], ["O", 0.3774, 0.8822, 0.6896], ["Ta", 0.7405, 0.854, 0.8866], ["O", 0.0035, 0.1979, 0.8301], ["O", 0.2173, 0.7883, 0.8068], ["N", 0.9973, 0.5126, 0.9599], ["O", 0.162, 0.6291, 0.6919], ["O", 0.3148, 0.1559, 0.9649], ["Si", 0.1713, 0.0609, 0.7635], ["O", 0.2891, 0.1581, 0.7392], ["Si", 0.7106, 0.159, 0.7683], ["O", 0.0275, 0.0221, 0.9636], ["Si", 0.8748, 0.9905, 0.7758], ["N", 0.7945, 0.302, 0.9118], ["O", 0.388, 0.4684, 0.8543], ["O", 0.2896, 0.168, 0.6419], ["Si", 0.1689, 0.6559, 0.9478], ["N", 0.7711, 0.9829, 0.6975], ["Si", 0.6187, 0.4044, 0.7854], ["O", 0.7566, 0.1956, 0.8437], ["O", 0.9672, 0.9186, 0.8785], ["Si", 0.2502, 0.7579, 0.6684], ["Si", 0.1486, 0.8854, 0.7979], ["O", 0.4179, 0.3854, 0.7011], ["O", 0.4575, 0.001, 0.8304], ["Si", 0.674, 0.9896, 0.9501], ["Si", 0.6713, 0.5408, 0.7247], ["O", 0.7091, 0.439, 0.7031], ["O", 0.7329, 0.7373, 0.9188], ["N", 0.4477, 0.1716, 0.6883], ["N", 0.7158, 0.9997, 0.9128], ["N", 0.6668, 0.2726, 0.7897], ["Ta", 0.1023, 0.1264, 0.8776], ["N", 0.3001, 0.9542, 0.89], ["O", 0.6967, 0.8501, 0.644], ["N", 0.2122, 0.1465, 0.9138], ["O", 0.3604, 0.5835, 0.6942], ["N", 0.1401, 0.813, 0.6508], ["Si", 0.4525, 0.6408, 0.8488], ["Si", 0.6526, 0.3353, 0.8999], ["O", 0.0227, 0.7374, 0.7049], ["O", 0.2632, 0.0592, 0.7934], ["O", 0.5543, 0.7195, 0.878], ["O", 0.5678, 0.0219, 0.7522], ["Si", 0.7463, 0.8141, 0.723], ["Si", 0.8243, 0.1052, 0.8283], ["O", 0.8471, 0.186, 0.6412], ["O", 0.5325, 0.9958, 0.9629], ["N", 0.0578, 0.1205, 0.7778]]}, "definitions": "The barrier for holes is the channel's valence edge less the insulator's, and that for electrons is the insulator's conduction edge less the channel's. By our own rule, the glass's valence edge passes over one filled level for every 20 anions, which in oxides usually puts it 0.2 to 0.7 eV under the highest, and with nitrogen can put it further. Its conduction edge passes over up to as many empty levels that are spread over fewer than ten atoms.", "run_times": ["r²SCAN and HSE06 on the channel's crystal (8 atoms): 8 s on 16 vCPUs (Intel Xeon).", "melt, quench and vibrations of the glass with PET-MAD, 6 runs (114 atoms): 1,003 to 2,229 s each on 4 vCPUs (AMD EPYC, Intel Xeon).", "r²SCAN relaxation of the glass in the DFT code, 6 runs (114 atoms): 125 to 352 s each on 16 vCPUs (AMD EPYC).", "levels of the glass in the DFT code, once with HSE06 and twice with dielectric-dependent PBE0, 6 runs (114 atoms): 180 to 346 s each on 16 vCPUs (AMD EPYC, Intel Xeon).", "melt and quench of the insulator on the channel with PET-MAD, 10 runs (290 atoms): 556 to 3,292 s each on 16 vCPUs (AMD EPYC, Intel Xeon).", "r²SCAN relaxation of the stack in the DFT code, 10 runs (386 atoms): 149 to 502 s each on 16 vCPUs (AMD EPYC, Intel Xeon)."]}